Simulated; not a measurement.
{"step": "CHCHCHCC* → C2H2* + CHCC*", "face": "HfN(100)", "about": "Part of a network of reactions for the thermal atomic layer deposition of HfN on itself. The slab was cut from the crystal at rev-vdW-DF2's lattice (a = 4.529 Å), and is 6.9 Å thick, with its lowest 50% of atoms held and Hf and N outermost. In rev-vdW-DF2 it had the lowest surface energy of 6 endings with the film's own formula, of 6 low-index faces that aren't polar, each in its smallest cell. In rev-vdW-DF2's tests of this slab with Cl, CO and an adatom, a finer k-mesh than the energies' moved an energy of adsorption by up to 0.02 eV (1.1%), a wider cell (where the site was the same) by 0.01 eV (0.6%), and more held layers by 0.07 eV (3.0%), where the percentages are of those energies' mean size. Its low work function can bring the program's warning of density in the vacuum, but 7.5 Å more vacuum moved the energies of NH₃, NH₂ and Br by at most 0.001 eV (0.1% of their binding). Vibrations are taken on a rigid slab, so by the reduced mass the stretch of a bond to one of its N, other than H's, can be a quarter or more too low.", "method": "Plane-wave PAW DFT in our DFT code. rev-vdW-DF2 made the structures and vibrations, from starts that learned potentials proposed, and r²SCAN+rVV10, optB88-vdW and RPBE are single points on those structures. optB88-vdW is close kin to rev-vdW-DF2, so their agreement shows little, and RPBE has no dispersion, so it binds large fragments too weakly. A star marks what is adsorbed. Each fragment is alone in its cell on a clean face, where a film that grows is crowded and rough. Energies are electronic, with no zero-point energy unless they say so. The slab is Hf40N40, with its lowest 40 atoms held, in a cell of 1.03 nm² by 22.5 Å, with a dipole correction. Its k-mesh is 2×2 shifted for structures and 3×3 for energies, which are extrapolated from a Gaussian smearing of 0.2 eV. Each energy had a search for lower electronic states. rev-vdW-DF2's also tested for a magnet, and the other methods have spin only where it found one. Wavenumbers are with the slab held still, so by the reduced mass the stretch of a bond to one of its atoms is too low, by up to about half where that atom is much the lighter. Reactants and products are each at their lowest found, and apart, from runs that aren't among those timed here. Atoms count as bonded within 1.22 times the sum of their covalent radii plus 0.1 Å, and hollows of different stacking aren't told apart.", "search": "The learned potential PET-MAD began 18 scans and 40 guesses with the bonds half made, and refined the lowest, which it also tried at 24 other places. Another learned potential climbed from 32 copies of the lowest tops. DFT tried 2 of the lowest paths, and a lower one may exist. Moves between sites and conformers are taken to be faster than the step. One calculator jumped between all these structures, which is the likely cause of any warning on its trajectory's energy.", "known_errors": ["Against 15 barriers of small molecules on Ru, Rh, Ir and NiAl, derived from measurements (three are those of functionals that match molecular beams, one of them RPBE), the mean absolute error was 0.41 eV (46% of the mean size) in rev-vdW-DF2, 0.50 (55%) in r²SCAN+rVV10, 0.35 (39%) in optB88-vdW and 0.16 (18%) in RPBE. On average rev-vdW-DF2 put the 7 from the gas 0.56 eV (77%) too low, the 5 splittings on the surface 0.29 eV (31%) too low and the 3 recombinations 0.28 eV (22%) too high. In rev-vdW-DF2, 29 differences between them of over 0.2 eV (0.87 on average) were 58% off, and 86% had the right sign. So rev-vdW-DF2 missed our pass mark (0.2 eV and 25%, with differences under 50% off and 85% right in sign). RPBE met it. Trends between faces are barely tested. No measured case had a halogen, a precursor or a large ligand, or was on Mo or a silicide.", "A random 162 steps were searched again on PET-MAD alone, about three times as hard and from another seed. In rev-vdW-DF2 its top was over 0.1 eV lower (about 14% of a typical barrier) in 24, and that much higher in 11. Only 10 of the lower ones were converged saddles that lead to the products, and those were at most 0.5 eV lower.", "As a test of the program alone, VASP made r²SCAN+rVV10 single points on the same structures for 1099 steps of smaller fragments without spin. Its barriers differed from our DFT code's by a mean 0.004 eV (0.6% of their mean size), and by at most 0.03."], "outcome": "The top is a saddle that was converged on DFT's forces, with a negative curvature along its mode. DFT relaxations from its two sides gave the structures before and after it. Those could stop at 0.05 eV/Å, so either may be a shelf and no true minimum.", "top_above_the_reactants_eV": {"rev-vdW-DF2": 1.2, "r²SCAN+rVV10": 1.03, "optB88-vdW": 1.15, "RPBE": 1.33, "range": "0.30 eV, 25% of their mean size (0.17 eV without RPBE)"}, "reaction_energy_eV": {"rev-vdW-DF2": 0.96, "r²SCAN+rVV10": 0.67, "optB88-vdW": 0.81, "RPBE": 0.85, "range": "0.29 eV, 35% of their mean size (0.29 eV without RPBE)", "signs": "agree"}, "rates": {"about": "By transition-state theory, at kT/h over the highest in free energy of the top and the two sides, with no tunnelling, diffusion or count of equivalent paths. Where two fragments meet, a constant is per site, and is to be multiplied by both coverages. The adsorbate's atoms vibrate harmonically on a rigid slab, with imaginary modes and those under 50 cm⁻¹ raised to that, which understates the entropy of what is loosely bound.", "°C": [200, 300, 400], "forward": {"rev-vdW-DF2_zero_point_change_to_the_top_eV": -0.1, "rev-vdW-DF2_prefactor_over_the_top_at_300_°C_per_s": "2.5e+12", "log10_rate_constant_per_s": {"rev-vdW-DF2": [0.6, 2.7, 4.2], "r²SCAN+rVV10": [2.4, 4.2, 5.5], "optB88-vdW": [1.2, 3.2, 4.6], "RPBE": [-0.7, 1.6, 3.3], "range": [3.1, 2.6, 2.2], "range_without_RPBE": [1.8, 1.5, 1.3]}}, "backward": {"rev-vdW-DF2_zero_point_change_to_the_top_eV": 0.02, "rev-vdW-DF2_prefactor_over_the_top_at_300_°C_per_s": "1.6e+12", "log10_rate_constant_per_s": {"rev-vdW-DF2": [9.5, 9.9, 10.3], "r²SCAN+rVV10": [8.2, 8.9, 9.3], "optB88-vdW": [8.5, 9.1, 9.6], "RPBE": [6.9, 7.8, 8.5], "range": [2.6, 2.1, 1.8], "range_without_RPBE": [1.3, 1.0, 1.0]}}}, "in_rev-vdW-DF2": {"apart": {"CHCHCHCC*": "C to 2 Hf; C to 1 Hf (×3)", "C2H2*": "C to 1 Hf (×2)", "CHCC*": "C to 2 Hf (×2); C to 1 Hf"}, "along_the_path": {"before": {"eV_against_the_top_on_the_structures_mesh": -1.03, "parting_C3–C5_Å": 1.45, "bonded": "C to 2 Hf (×2); C to 1 Hf (×2)"}, "top": {"eV_against_the_top_on_the_structures_mesh": 0.0, "parting_C3–C5_Å": 2.08, "bonded": "C to 2 Hf (×4); C to 1 Hf"}, "after": {"eV_against_the_top_on_the_structures_mesh": -0.2, "parting_C3–C5_Å": 2.79, "bonded": "C to 2 Hf (×4); C to 1 Hf"}}, "at_the_top": {"bonds_to_the_slab_Å": {"C1–Hf(s)": [2.27, 2.65], "C2–Hf(s)": [2.42], "C3–Hf(s)": [2.39, 2.48], "C5–Hf(s)": [2.39, 2.48], "C7–Hf(s)": [2.35, 2.35]}, "own_bonds_Å": {"C1–C2": 1.27, "C2–C3": 1.4, "C3–H4": 1.09, "C5–H6": 1.1, "C5–C7": 1.42, "C7–H8": 1.11}, "bader_charge_e": -2.48, "bader_charges_e": {"C1": -0.45, "C2": -0.52, "C3": -0.46, "H4": 0.07, "C5": -0.46, "H6": 0.01, "C7": -0.66, "H8": -0.01}, "work_function_eV": {"clean": 2.87, "with_it": 3.66}, "d_band_centre_of_the_bonded_atoms_when_clean_eV": 1.44, "largest_move_of_a_slab_atom_Å": 0.59, "wavenumbers_cm-1": "280i 187 200 232 258 370 388 402 427 493 526 552 672 738 892 989 1008 1056 1135 1158 1825 2894 2927 3078", "structure_Å": "C1 0.00 0.00 2.04; C2 1.13 -0.49 2.35; C3 2.44 -0.92 2.11; H4 3.08 -1.24 2.93; C5 3.74 0.69 2.04; H6 3.48 1.19 2.99; C7 5.08 0.24 1.86; H8 5.79 0.46 2.68; Hf(s) 1.98 0.71 0.43; Hf(s) -1.12 -0.16 0.08; Hf(s) 2.82 -2.20 0.02; Hf(s) 4.83 1.77 0.09; Hf(s) 5.85 -1.11 0.10"}}, "run_times": ["a search for a fragment's poses with the learned potential PET-MAD (88 atoms): 656 s on 16 vCPUs (Intel Xeon).", "a search for a step's saddles with the learned potential PET-MAD (88 atoms): 490 s on 16 vCPUs (Intel Xeon).", "rev-vdW-DF2 search for a saddle and its ends in our DFT code, with the learned potential PET-MAD choosing the steps (88 atoms): 846 s on 16 vCPUs (Intel Xeon).", "rev-vdW-DF2 relaxation of a slab in our DFT code (80 atoms): 41 s on 16 vCPUs (AMD EPYC).", "rev-vdW-DF2 single point on a slab in our DFT code, with a search for lower electronic states, 3 runs (80 to 88 atoms): 29 to 457 s each on 16 vCPUs (AMD EPYC).", "r²SCAN+rVV10 single point on a slab in our DFT code, with a search for lower electronic states, 2 runs (80 to 88 atoms): 196 to 399 s each on 16 vCPUs (AMD EPYC, Intel Xeon).", "optB88-vdW single point on a slab in our DFT code, with a search for lower electronic states, 2 runs (80 to 88 atoms): 125 to 164 s each on 16 vCPUs (Intel Xeon).", "RPBE single point on a slab in our DFT code, with a search for lower electronic states, 2 runs (80 to 88 atoms): 51 to 170 s each on 16 vCPUs (AMD EPYC, Intel Xeon).", "searches for saddles and their ends with a learned potential, and not DFT (88 atoms): 23 s on one shared H100.", "rev-vdW-DF2 force constants of an adsorbate by finite differences in our DFT code, 2 runs (88 atoms): 382 to 485 s each on 16 vCPUs (AMD EPYC)."]}